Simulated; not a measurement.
{"formula": "RbMnSeCl6", "space_group": "P1", "property": "effective masses", "method": {"name": "r²SCAN+U+rVV10 without spin–orbit coupling or phonons, as the bare bands' conductivity masses, averaged over each edge's carriers at 300 K", "program": "The DFT code and BoltzTraP2 26.3.1"}, "notes": ["A carrier's mass is the harmonic mean over directions.", "The distance to the next band is the least at one k-point, among the states within 0.1 eV of the edge.", "A density-of-states mass is that of one band with both spins which would hold as many carriers.", "The moments are held in their order, which a real crystal may have lost at 300 K. Another order, even of nearly the same energy, can halve or double a heavy mass.", "These masses can depend strongly on the U, and with the same U two codes differed by a quarter in one of our tests. Real carriers in such a crystal may hop as small polarons, which are left out.", "Coordinates of k are in the reciprocal axes of the conventional cell.", "The remaining notes are on the crystal's structure and ground state.", "In our tests on five chlorides and bromides, the gap in r²SCAN with a U was up to 1.5 eV too narrow.", "r²SCAN+U+rVV10 can choose the wrong magnetic order, or give one to a crystal that really has none."], "caution": "Some of these results are doubtful; see the notes after them.", "values": {"electron_mass_mₑ": 4.2, "electron_masses_by_direction_mₑ": {"at 3° from [110]": 1.8, "at 25° from [10−1]": 8.7, "at 15° from [1−11]": 27}, "electron_density_of_states_mass_mₑ": 4.3, "effective_density_of_conduction_states_at_300_K_per_cm3": 2.2e+20, "conduction_bottom_at": "zone-boundary point k = (0.5, −0.5, 0)", "distance_to_the_next_conduction_band_of_its_spin_eV": 2.03, "distance_to_the_conduction_bottom_of_the_other_spin_eV": 1.77, "hole_mass_mₑ": 4.5, "hole_masses_by_direction_mₑ": {"at 3° from [011]": 1.7, "at 4° from [01−1]": 18, "at 3° from the normal to the bc plane": 43}, "hole_density_of_states_mass_mₑ": 6.2, "effective_density_of_valence_states_at_300_K_per_cm3": 3.9e+20, "valence_top_at": "near k = (−0.47, 0.14, 0.35)", "distance_to_the_next_valence_band_of_its_spin_eV": 1.05, "distance_to_the_valence_top_of_the_other_spin_eV": 0.1}, "structure": {"cell": {"a": 5.792, "b": 6.796, "c": 6.821, "alpha": 99.77, "beta": 90.56, "gamma": 102.97}, "sites": [["Rb", "1a", 0, 0, 0], ["Mn", "1a", 0.7956, 0.3853, 0.6931], ["Se", "1a", 0.7516, 0.7843, 0.4267], ["Cl", "1a", 0.5174, 0.1343, 0.7842], ["Cl", "1a", 0.4728, 0.8472, 0.2327], ["Cl", "1a", 0.5541, 0.4123, 0.4243], ["Cl", "1a", 0.9524, 0.4768, 1.008], ["Cl", "1a", 0.9987, 0.1276, 0.4931], ["Cl", "1a", 1.0811, 0.6503, 0.6137]], "relaxed_in": "r²SCAN+U+rVV10 (U = 1.7 eV on Mn)", "starting_structure": "a calculated one from the Alexandria database"}, "ground_state": {"method": "r²SCAN+U+rVV10", "program": "dft", "energy_above_hull_meV_per_atom": 157, "magnetic_order": "ferromagnetic", "kind_of_order_is_decided_in_this_method": false}, "notes_on_the_results": {"notes": ["The gap of these bands, 0.34 eV, is well under HSE06's, 1.35, but HSE06 can overstate the gaps of such compounds, so either may be the nearer.", "The real crystal may be a metal, without these band edges.", "The remaining notes are on the crystal's structure and ground state.", "The crystal's relaxation moved far from the starting structure.", "The magnetic order is undecided, since the lowest states are too close to rank with confidence."], "on_the_method": {"known_error": "We have no test on magnets or on bands as narrow as its electrons' and holes', whose masses depend strongly on the functional and the U, and whose real carriers often hop as small polarons."}}, "run_times": {"this_property": ["r²SCAN+U+rVV10 single point with band energies, 6 runs (9 atoms, 180 k-points, spin-polarised): from 20 s (bands at 2 k-points) to 92 s (bands at 320 k-points) on 16 vCPUs, summing to 5.8 min.", "BoltzTraP2, band interpolation and Boltzmann transport (9 atoms, 3 bands, 639 irreducible k-points): 10 s on 4 vCPUs (AMD EPYC).", "Together these used 93 vCPU-minutes."]}}